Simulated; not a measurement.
{"material": "Cu₃Au(111) on Nb-ended NbB₂(0001) (aluminium diboride structure)", "family": "metal films on borides", "design": {"metal": "Cu3Au(111)", "substrate": "NbB2(0001):Nb"}, "interface": "Cu₃Au(111) on Nb-ended NbB₂(0001) (aluminium diboride structure)", "metal_structure": "L1₂", "model": "A clean film on a clean face, at 0 K. It is strained to a common cell with at least six of its atoms to a layer, and never to a smaller one or a multiple of that, even where the two lattices match, so it usually meets the face at many different sites. The work of adhesion is the work to part them, or twice the metal's surface energy if that is less. The contact angle follows from it by the Young–Dupré equation.", "method": "r²SCAN+rVV10 with PAW at 450 eV, in the DFT code. The learned potential PET-MAD searched for the face's reconstruction and the film's placing, and DFT relaxed the lowest that it found, with the ceramic's lower half held and the film's outer layers rigid. There is no dipole correction. Each material's crystal and surface energy, and an insulator's band edges, were calculated once beforehand, and aren't among this design's timed runs.", "check_against_measurements": {"summary": "The work of adhesion was compared with published wetting, mostly read at second hand (Samsonov 1973, Passerone 2006 and 2007, and others). Nearly all is of liquid drops, whose works were divided by 0.78, the median ratio of the liquids' measured tensions to the calculated surface energies. On 18 pairs, changes were 1.21 J/m² off, against 1.36 for predicting none. All 18 were calculated to wet fully, though 13 were measured at over 90°, perhaps on oxidised faces. Each value is then twice the metal's surface energy, whatever the substrate. With one disputed pair, Cu on TiB₂, the method is no better than predicting no change. The height is unchecked. Those pairs are all on TiB₂, ZrB₂ and HfB₂, so the other borides are unchecked, as are films of Sb, Bi and compounds.", "properties": {"work of adhesion": {"bar": "missed, with an error in a change of 1.21 J/m² where at most 0.45 was allowed, and 55% of signs right where 80% were needed", "least_change_taken_as_resolved": "1.3 J/m²"}}}, "warnings": ["The film is perfectly ordered, and none of its elements is let gather at a face. Its contact angle is only formal."], "work_of_adhesion_J_per_m2": 3.26, "work_to_part_J_per_m2": 4.06, "work_to_part_before_sides_relax_J_per_m2": 4.38, "work_to_part_by_PET_MAD_J_per_m2": 3.4, "given_back_as_sides_relax_J_per_m2": {"film": 0.24, "ceramic": 0.07}, "contact_angle_degrees": 0, "metal_surface_energy_J_per_m2": 1.63, "ceramic_surface_energy_mean_of_both_faces_J_per_m2": 3.32, "first_layer_above_highest_ceramic_atom_angstrom": 2.2, "first_layer_to_nearest_ceramic_atom": {"Au–B": {"least_angstrom": 3.85, "mean_angstrom": 3.89, "film_atoms": 6, "film_atoms_near_the_least": 6, "near_means_within_angstrom": 0.35}, "Au–Nb": {"least_angstrom": 2.7, "mean_angstrom": 2.75, "film_atoms": 6, "film_atoms_near_the_least": 6, "near_means_within_angstrom": 0.35}, "Cu–B": {"least_angstrom": 3.57, "mean_angstrom": 3.94, "film_atoms": 18, "film_atoms_near_the_least": 11, "near_means_within_angstrom": 0.35}, "Cu–Nb": {"least_angstrom": 2.55, "mean_angstrom": 2.64, "film_atoms": 18, "film_atoms_near_the_least": 18, "near_means_within_angstrom": 0.35}}, "in_the_top_angstrom_of_a_cell_of_the_bare_face": "1 Nb", "area_angstrom2": 141.5, "film_principal_strains": [0.0513, -0.0623], "angle_as_laid_between_film_shortest_in_plane_bond_and_face_shortest_repeat_degrees": 24.5, "k_mesh": [5, 1, 1], "crystals": ["Cu₃Au is indexed in Pm-3m, with a = 3.716 Å, as DFT relaxed it. It started from the Crystallography Open Database's entry 9013496, which PET-MAD relaxed first."], "structure_relaxed_by_PET_MAD": {"cell_angstrom": [[-0.0, 5.369, 0.0], [-26.348, -2.684, 0.0], [0.0, 0.0, 28.066]], "elements": ["B", "B", "B", "B", "B", "B", "B", "B", "B", "B", "B", "B", "B", "B", "B", "B", "B", "B", "B", "B", "B", "B", "B", "B", "B", "B", "B", "B", "B", "B", "B", "B", "B", "B", "Nb", "Nb", "Nb", "Nb", "Nb", "Nb", "Nb", "Nb", "Nb", "Nb", "Nb", "Nb", "Nb", "Nb", "Nb", "Nb", "Nb", "B", "B", "B", "B", "B", "B", "B", "B", "B", "B", "B", "B", "B", "B", "B", "B", "B", "B", "B", "B", "B", "B", "B", "B", "B", "B", "B", "B", "B", "B", "B", "B", "B", "B", "Nb", "Nb", "Nb", "Nb", "Nb", "Nb", "Nb", "Nb", "Nb", "Nb", "Nb", "Nb", "Nb", "Nb", "Nb", "Nb", "Nb", "B", "B", "B", "B", "B", "B", "B", "B", "B", "B", "B", "B", "B", "B", "B", "B", "B", "B", "B", "B", "B", "B", "B", "B", "B", "B", "B", "B", "B", "B", "B", "B", "B", "B", "Nb", "Nb", "Nb", "Nb", "Nb", "Nb", "Nb", "Nb", "Nb", "Nb", "Nb", "Nb", "Nb", "Nb", "Nb", "Nb", "Nb", "Cu", "Cu", "Cu", "Cu", "Cu", "Cu", "Cu", "Cu", "Cu", "Cu", "Cu", "Cu", "Cu", "Cu", "Cu", "Cu", "Cu", "Cu", "Au", "Au", "Au", "Au", "Au", "Au", "Cu", "Cu", "Cu", "Cu", "Cu", "Cu", "Cu", "Cu", "Cu", "Cu", "Cu", "Cu", "Cu", "Cu", "Cu", "Cu", "Cu", "Cu", "Au", "Au", "Au", "Au", "Au", "Au", "Cu", "Cu", "Cu", "Cu", "Cu", "Cu", "Cu", "Cu", "Cu", "Cu", "Cu", "Cu", "Cu", "Cu", "Cu", "Cu", "Cu", "Cu", "Au", "Au", "Au", "Au", "Au", "Au", "Cu", "Cu", "Cu", "Cu", "Cu", "Cu", "Cu", "Cu", "Cu", "Cu", "Cu", "Cu", "Cu", "Cu", "Cu", "Cu", "Cu", "Cu", "Au", "Au", "Au", "Au", "Au", "Au"], "positions_angstrom": [[-24.798, 1.789, 5.5], [-21.698, 1.789, 5.5], [-23.248, -0.895, 5.5], [-18.598, 1.789, 5.5], [-20.148, -0.895, 5.5], [-15.499, 1.789, 5.5], [-17.049, -0.895, 5.5], [-12.399, 1.789, 5.5], [-13.949, -0.895, 5.5], [-9.299, 1.789, 5.5], [-10.849, -0.895, 5.5], [-6.2, 1.789, 5.5], [-7.75, 4.474, 5.5], [-3.1, 1.789, 5.5], [-4.65, 4.474, 5.5], [-0.0, 1.789, 5.5], [-1.55, 4.474, 5.5], [-23.248, 0.894, 5.5], [-20.148, 0.894, 5.5], [-21.698, -1.79, 5.5], [-17.048, 0.894, 5.5], [-18.598, -1.79, 5.5], [-13.949, 0.894, 5.5], [-15.498, 3.579, 5.5], [-10.849, 0.894, 5.5], [-12.399, 3.579, 5.5], [-7.749, 0.894, 5.5], [-9.299, 3.579, 5.5], [-4.65, 0.894, 5.5], [-6.199, 3.579, 5.5], [-1.55, 0.894, 5.5], [-3.1, 3.579, 5.5], [-24.798, -1.79, 5.5], [0.0, 3.579, 5.5], [-24.798, -0.0, 7.157], [-21.698, -0.0, 7.157], [-23.248, 2.684, 7.157], [-18.598, -0.0, 7.157], [-20.148, 2.684, 7.157], [-15.499, -0.0, 7.157], [-17.048, 2.684, 7.157], [-12.399, -0.0, 7.157], [-13.949, 2.684, 7.157], [-9.299, -0.0, 7.157], [-10.849, 2.684, 7.157], [-6.199, -0.0, 7.157], [-7.749, 2.684, 7.157], [-3.1, -0.0, 7.157], [-4.65, 2.684, 7.157], [-0.0, 5.368, 7.157], [-1.55, 2.684, 7.157], [-24.798, 1.79, 8.788], [-21.698, 1.79, 8.788], [-23.248, -0.895, 8.788], [-18.598, 1.79, 8.788], [-20.148, -0.895, 8.788], [-15.498, 1.79, 8.788], [-17.048, -0.895, 8.788], [-12.399, 1.79, 8.788], [-13.949, -0.895, 8.788], [-9.299, 1.79, 8.788], [-10.849, -0.895, 8.788], [-6.199, 1.79, 8.788], [-7.749, 4.474, 8.788], [-3.1, 1.79, 8.788], [-4.65, 4.474, 8.788], [-0.0, 1.79, 8.788], [-1.55, 4.474, 8.788], [-23.248, 0.895, 8.788], [-20.148, 0.895, 8.788], [-21.698, -1.79, 8.788], [-17.048, 0.895, 8.788], [-18.598, -1.79, 8.788], [-13.949, 0.895, 8.788], [-15.498, 3.579, 8.788], [-10.849, 0.895, 8.788], [-12.399, 3.579, 8.788], [-7.749, 0.895, 8.788], [-9.299, 3.579, 8.788], [-4.65, 0.895, 8.788], [-6.199, 3.579, 8.788], [-1.55, 0.895, 8.788], [-3.1, 3.579, 8.788], [-24.798, -1.79, 8.788], [0.0, 3.579, 8.788], [-24.797, 0.004, 10.471], [-21.699, -0.0, 10.468], [-23.251, 2.684, 10.472], [-18.596, -0.005, 10.468], [-20.147, 2.681, 10.467], [-15.494, 0.001, 10.469], [-17.045, 2.683, 10.471], [-12.395, 0.01, 10.473], [-13.942, 2.692, 10.469], [-9.297, 0.002, 10.471], [-10.846, 2.69, 10.472], [-6.2, 0.001, 10.464], [-7.751, 2.683, 10.467], [-3.099, 0.004, 10.46], [-4.65, 2.686, 10.462], [-0.0, 0.004, 10.468], [-1.551, 2.689, 10.465], [-24.8, 1.787, 12.164], [-21.707, 1.784, 12.147], [-23.253, -0.893, 12.129], [-18.599, 1.773, 12.13], [-20.144, -0.902, 12.146], [-15.488, 1.79, 12.145], [-17.047, -0.899, 12.162], [-12.39, 1.812, 12.147], [-13.938, -0.885, 12.144], [-9.294, 1.787, 12.159], [-10.854, -0.884, 12.151], [-6.209, 1.791, 12.138], [-7.748, 4.464, 12.15], [-3.104, 1.786, 12.147], [-4.644, 4.476, 12.124], [-0.005, 1.796, 12.136], [-1.56, 4.487, 12.132], [-23.255, 0.899, 12.163], [-20.148, 0.881, 12.134], [-21.698, -1.796, 12.133], [-17.046, 0.879, 12.139], [-18.595, -1.79, 12.15], [-13.941, 0.91, 12.147], [-15.494, 3.581, 12.143], [-10.841, 0.907, 12.16], [-12.392, 3.599, 12.174], [-7.751, 0.895, 12.154], [-9.291, 3.574, 12.134], [-4.642, 0.897, 12.127], [-6.208, 3.574, 12.139], [-1.564, 0.901, 12.15], [-3.104, 3.591, 12.134], [-24.802, -1.788, 12.136], [-26.342, 0.9, 12.143], [-24.796, -0.04, 13.721], [-21.704, -0.023, 13.667], [-23.252, 2.732, 13.698], [-18.607, 0.015, 13.741], [-20.141, 2.657, 13.656], [-15.469, -0.002, 13.698], [-17.051, 2.639, 13.658], [-12.405, 0.069, 13.712], [-13.949, 2.709, 13.713], [-9.305, -0.049, 13.693], [-10.81, 2.712, 13.708], [-6.164, 0.002, 13.642], [-7.764, 2.676, 13.754], [-3.121, -0.013, 13.769], [-4.666, 2.687, 13.656], [-0.018, 5.38, 13.665], [-1.549, 2.721, 13.649], [-18.623, 4.759, 16.34], [-40.172, 1.754, 15.761], [-27.232, 4.275, 15.94], [-22.845, 1.915, 16.129], [-36.12, 3.858, 15.953], [-31.614, 1.413, 15.903], [-20.845, 3.648, 15.971], [-43.176, -1.797, 15.795], [-29.25, 2.908, 16.387], [-25.054, 0.71, 16.188], [-37.773, 2.028, 16.072], [-33.448, -0.146, 16.331], [-18.597, 2.47, 15.898], [-40.955, 4.155, 16.041], [-27.252, 1.632, 15.913], [-22.948, 4.839, 15.978], [-35.722, 0.882, 15.908], [-31.476, 3.927, 15.866], [-20.577, 0.923, 15.995], [-42.577, 1.024, 16.004], [-29.424, 0.196, 15.991], [-24.961, 3.305, 16.002], [-38.53, -0.613, 16.003], [-33.872, 2.632, 16.001], [-19.997, 2.39, 18.184], [-41.958, 2.761, 18.068], [-28.849, 1.42, 18.319], [-24.419, 4.62, 18.253], [-37.559, 0.586, 18.205], [-33.211, 3.707, 18.322], [-22.187, 0.788, 18.259], [-17.706, 3.867, 18.357], [-31.108, -0.07, 18.093], [-26.674, 3.014, 18.139], [-39.745, -0.978, 18.302], [-35.448, 2.211, 18.143], [-20.034, 5.051, 18.319], [-41.913, 0.056, 18.262], [-28.859, 4.271, 18.355], [-24.432, 1.98, 18.299], [-37.581, 3.355, 18.217], [-33.244, 1.188, 18.347], [-22.224, 3.476, 18.223], [-17.818, 1.205, 18.21], [-31.021, 2.604, 18.232], [-26.641, 0.327, 18.214], [-39.733, 1.715, 18.243], [-35.358, -0.476, 18.222], [-21.512, 4.821, 20.421], [-43.468, -0.1, 20.421], [-30.294, 3.926, 20.421], [-25.903, 1.689, 20.421], [-39.076, 3.032, 20.421], [-34.685, 0.794, 20.421], [-19.316, 1.018, 20.421], [-41.272, 1.466, 20.421], [-28.098, 0.123, 20.421], [-23.707, 3.255, 20.421], [-36.881, -0.771, 20.421], [-32.49, 2.36, 20.421], [-21.512, 2.137, 20.421], [-43.468, 2.584, 20.421], [-30.294, 1.242, 20.421], [-25.903, 4.374, 20.421], [-39.076, 0.347, 20.421], [-34.685, 3.479, 20.421], [-19.316, 3.703, 20.421], [-41.272, -1.219, 20.421], [-28.098, 2.808, 20.421], [-23.707, 0.571, 20.421], [-36.881, 1.913, 20.421], [-32.49, -0.324, 20.421], [-18.584, 5.119, 22.566], [-40.54, 0.198, 22.566], [-27.366, 4.225, 22.566], [-22.975, 1.988, 22.566], [-36.149, 3.33, 22.566], [-31.758, 1.093, 22.566], [-20.78, 3.554, 22.566], [-42.736, -1.368, 22.566], [-29.562, 2.659, 22.566], [-25.171, 0.422, 22.566], [-38.345, 1.764, 22.566], [-33.953, -0.473, 22.566], [-18.584, 2.435, 22.566], [-40.54, 2.882, 22.566], [-27.366, 1.54, 22.566], [-22.975, 4.672, 22.566], [-36.149, 0.645, 22.566], [-31.758, 3.777, 22.566], [-20.78, 0.869, 22.566], [-42.736, 1.316, 22.566], [-29.562, -0.026, 22.566], [-25.171, 3.106, 22.566], [-38.345, -0.92, 22.566], [-33.953, 2.211, 22.566]]}, "structure_relaxed_by_DFT": {"cell_angstrom": [[-0.0, 5.369, 0.0], [-26.348, -2.684, 0.0], [0.0, 0.0, 28.066]], "elements": ["B", "B", "B", "B", "B", "B", "B", "B", "B", "B", "B", "B", "B", "B", "B", "B", "B", "B", "B", "B", "B", "B", "B", "B", "B", "B", "B", "B", "B", "B", "B", "B", "B", "B", "Nb", "Nb", "Nb", "Nb", "Nb", "Nb", "Nb", "Nb", "Nb", "Nb", "Nb", "Nb", "Nb", "Nb", "Nb", "Nb", "Nb", "B", "B", "B", "B", "B", "B", "B", "B", "B", "B", "B", "B", "B", "B", "B", "B", "B", "B", "B", "B", "B", "B", "B", "B", "B", "B", "B", "B", "B", "B", "B", "B", "B", "B", "Nb", "Nb", "Nb", "Nb", "Nb", "Nb", "Nb", "Nb", "Nb", "Nb", "Nb", "Nb", "Nb", "Nb", "Nb", "Nb", "Nb", "B", "B", "B", "B", "B", "B", "B", "B", "B", "B", "B", "B", "B", "B", "B", "B", "B", "B", "B", "B", "B", "B", "B", "B", "B", "B", "B", "B", "B", "B", "B", "B", "B", "B", "Nb", "Nb", "Nb", "Nb", "Nb", "Nb", "Nb", "Nb", "Nb", "Nb", "Nb", "Nb", "Nb", "Nb", "Nb", "Nb", "Nb", "Cu", "Cu", "Cu", "Cu", "Cu", "Cu", "Cu", "Cu", "Cu", "Cu", "Cu", "Cu", "Cu", "Cu", "Cu", "Cu", "Cu", "Cu", "Au", "Au", "Au", "Au", "Au", "Au", "Cu", "Cu", "Cu", "Cu", "Cu", "Cu", "Cu", "Cu", "Cu", "Cu", "Cu", "Cu", "Cu", "Cu", "Cu", "Cu", "Cu", "Cu", "Au", "Au", "Au", "Au", "Au", "Au", "Cu", "Cu", "Cu", "Cu", "Cu", "Cu", "Cu", "Cu", "Cu", "Cu", "Cu", "Cu", "Cu", "Cu", "Cu", "Cu", "Cu", "Cu", "Au", "Au", "Au", "Au", "Au", "Au", "Cu", "Cu", "Cu", "Cu", "Cu", "Cu", "Cu", "Cu", "Cu", "Cu", "Cu", "Cu", "Cu", "Cu", "Cu", "Cu", "Cu", "Cu", "Au", "Au", "Au", "Au", "Au", "Au"], "positions_angstrom": [[-24.798, 1.789, 5.5], [-21.698, 1.789, 5.5], [-23.248, -0.895, 5.5], [-18.598, 1.789, 5.5], [-20.148, -0.895, 5.5], [-15.499, 1.789, 5.5], [-17.049, -0.895, 5.5], [-12.399, 1.789, 5.5], [-13.949, -0.895, 5.5], [-9.299, 1.789, 5.5], [-10.849, -0.895, 5.5], [-6.2, 1.789, 5.5], [-7.75, 4.474, 5.5], [-3.1, 1.789, 5.5], [-4.65, 4.474, 5.5], [-0.0, 1.789, 5.5], [-1.55, 4.474, 5.5], [-23.248, 0.894, 5.5], [-20.148, 0.894, 5.5], [-21.698, -1.79, 5.5], [-17.048, 0.894, 5.5], [-18.598, -1.79, 5.5], [-13.949, 0.894, 5.5], [-15.498, 3.579, 5.5], [-10.849, 0.894, 5.5], [-12.399, 3.579, 5.5], [-7.749, 0.894, 5.5], [-9.299, 3.579, 5.5], [-4.65, 0.894, 5.5], [-6.199, 3.579, 5.5], [-1.55, 0.894, 5.5], [-3.1, 3.579, 5.5], [-24.798, -1.79, 5.5], [0.0, 3.579, 5.5], [-24.798, -0.0, 7.157], [-21.698, -0.0, 7.157], [-23.248, 2.684, 7.157], [-18.598, -0.0, 7.157], [-20.148, 2.684, 7.157], [-15.499, -0.0, 7.157], [-17.048, 2.684, 7.157], [-12.399, -0.0, 7.157], [-13.949, 2.684, 7.157], [-9.299, -0.0, 7.157], [-10.849, 2.684, 7.157], [-6.199, -0.0, 7.157], [-7.749, 2.684, 7.157], [-3.1, -0.0, 7.157], [-4.65, 2.684, 7.157], [0.0, 5.368, 7.157], [-1.55, 2.684, 7.157], [-24.798, 1.79, 8.788], [-21.698, 1.79, 8.788], [-23.248, -0.895, 8.788], [-18.598, 1.79, 8.788], [-20.148, -0.895, 8.788], [-15.498, 1.79, 8.788], [-17.048, -0.895, 8.788], [-12.399, 1.79, 8.788], [-13.949, -0.895, 8.788], [-9.299, 1.79, 8.788], [-10.849, -0.895, 8.788], [-6.199, 1.79, 8.788], [-7.749, 4.474, 8.788], [-3.1, 1.79, 8.788], [-4.65, 4.474, 8.788], [0.0, 1.79, 8.788], [-1.55, 4.474, 8.788], [-23.248, 0.895, 8.788], [-20.148, 0.895, 8.788], [-21.698, -1.79, 8.788], [-17.048, 0.895, 8.788], [-18.598, -1.79, 8.788], [-13.949, 0.895, 8.788], [-15.498, 3.579, 8.788], [-10.849, 0.895, 8.788], [-12.399, 3.579, 8.788], [-7.749, 0.895, 8.788], [-9.299, 3.579, 8.788], [-4.65, 0.895, 8.788], [-6.199, 3.579, 8.788], [-1.55, 0.895, 8.788], [-3.1, 3.579, 8.788], [-24.798, -1.79, 8.788], [0.0, 3.579, 8.788], [-24.796, 0.002, 10.442], [-21.7, -0.0, 10.441], [-23.252, 2.682, 10.44], [-18.598, -0.002, 10.438], [-20.148, 2.684, 10.438], [-15.497, 0.0, 10.444], [-17.048, 2.684, 10.439], [-12.4, 0.003, 10.443], [-13.945, 2.688, 10.443], [-9.3, 0.002, 10.444], [-10.849, 2.687, 10.446], [-6.201, -0.001, 10.44], [-7.753, 2.683, 10.438], [-3.1, -0.0, 10.433], [-4.651, 2.682, 10.44], [-0.002, -0.002, 10.443], [-1.552, 2.684, 10.441], [-24.796, 1.789, 12.132], [-21.704, 1.789, 12.113], [-23.254, -0.893, 12.09], [-18.599, 1.784, 12.086], [-20.145, -0.895, 12.108], [-15.494, 1.791, 12.109], [-17.05, -0.894, 12.121], [-12.397, 1.805, 12.113], [-13.94, -0.888, 12.108], [-9.297, 1.789, 12.12], [-10.857, -0.886, 12.113], [-6.21, 1.788, 12.104], [-7.752, 4.465, 12.117], [-3.101, 1.783, 12.125], [-4.643, 4.473, 12.098], [-0.0, 1.791, 12.104], [-1.562, 4.48, 12.1], [-23.254, 0.9, 12.128], [-20.148, 0.889, 12.1], [-21.7, -1.792, 12.096], [-17.051, 0.885, 12.098], [-18.597, -1.785, 12.114], [-13.946, 0.903, 12.107], [-15.5, 3.58, 12.105], [-10.847, 0.905, 12.119], [-12.4, 3.591, 12.134], [-7.756, 0.895, 12.122], [-9.295, 3.576, 12.099], [-4.641, 0.891, 12.098], [-6.211, 3.574, 12.11], [-1.564, 0.894, 12.12], [-3.105, 3.583, 12.112], [-24.8, -1.791, 12.107], [-26.343, 0.896, 12.108], [-24.789, -0.038, 13.677], [-21.707, -0.022, 13.623], [-23.24, 2.737, 13.661], [-18.605, 0.034, 13.688], [-20.134, 2.671, 13.613], [-15.475, -0.004, 13.644], [-17.058, 2.647, 13.616], [-12.407, 0.057, 13.67], [-13.961, 2.697, 13.663], [-9.315, -0.039, 13.642], [-10.822, 2.706, 13.653], [-6.171, 0.003, 13.599], [-7.773, 2.678, 13.722], [-3.117, -0.025, 13.753], [-4.673, 2.681, 13.615], [-0.026, 5.375, 13.622], [-1.54, 2.713, 13.613], [-18.651, 4.738, 16.194], [-40.166, 1.745, 15.677], [-27.241, 4.292, 15.916], [-22.894, 1.896, 16.093], [-36.149, 3.852, 15.896], [-31.626, 1.42, 15.856], [-20.883, 3.641, 15.898], [-43.188, -1.797, 15.735], [-29.277, 2.933, 16.278], [-25.11, 0.682, 16.112], [-37.767, 2.017, 16.024], [-33.456, -0.155, 16.227], [-18.616, 2.432, 15.863], [-40.966, 4.134, 16.0], [-27.29, 1.655, 15.87], [-22.988, 4.818, 15.908], [-35.723, 0.855, 15.836], [-31.488, 3.917, 15.82], [-20.625, 0.92, 15.953], [-42.582, 1.039, 15.954], [-29.44, 0.201, 15.947], [-24.993, 3.275, 15.954], [-38.544, -0.598, 15.95], [-33.9, 2.622, 15.952], [-20.011, 2.374, 18.122], [-41.964, 2.768, 18.027], [-28.838, 1.445, 18.21], [-24.43, 4.604, 18.169], [-37.569, 0.57, 18.139], [-33.204, 3.714, 18.219], [-22.184, 0.772, 18.185], [-17.725, 3.857, 18.233], [-31.105, -0.063, 18.044], [-26.661, 3.02, 18.092], [-39.748, -0.971, 18.219], [-35.466, 2.204, 18.073], [-20.029, 5.026, 18.21], [-41.92, 0.063, 18.188], [-28.848, 4.276, 18.253], [-24.431, 1.959, 18.21], [-37.585, 3.36, 18.141], [-33.24, 1.193, 18.231], [-22.233, 3.473, 18.136], [-17.832, 1.191, 18.12], [-31.012, 2.617, 18.152], [-26.64, 0.338, 18.148], [-39.734, 1.726, 18.146], [-35.354, -0.474, 18.135], [-21.504, 4.818, 20.304], [-43.461, -0.103, 20.304], [-30.287, 3.924, 20.304], [-25.896, 1.686, 20.304], [-39.07, 3.029, 20.304], [-34.678, 0.792, 20.304], [-19.309, 1.015, 20.304], [-41.265, 1.463, 20.304], [-28.091, 0.121, 20.304], [-23.7, 3.252, 20.304], [-36.874, -0.774, 20.304], [-32.483, 2.358, 20.304], [-21.504, 2.134, 20.304], [-43.461, 2.581, 20.304], [-30.287, 1.239, 20.304], [-25.896, 4.371, 20.304], [-39.07, 0.344, 20.304], [-34.678, 3.476, 20.304], [-19.309, 3.7, 20.304], [-41.265, -1.222, 20.304], [-28.091, 2.805, 20.304], [-23.7, 0.568, 20.304], [-36.874, 1.91, 20.304], [-32.483, -0.327, 20.304], [-18.577, 5.117, 22.449], [-40.533, 0.195, 22.449], [-27.36, 4.222, 22.449], [-22.968, 1.985, 22.449], [-36.142, 3.327, 22.449], [-31.751, 1.09, 22.449], [-20.773, 3.551, 22.449], [-42.729, -1.371, 22.449], [-29.555, 2.656, 22.449], [-25.164, 0.419, 22.449], [-38.338, 1.761, 22.449], [-33.946, -0.476, 22.449], [-18.577, 2.432, 22.449], [-40.533, 2.88, 22.449], [-27.36, 1.537, 22.449], [-22.968, 4.669, 22.449], [-36.142, 0.643, 22.449], [-31.751, 3.774, 22.449], [-20.773, 0.866, 22.449], [-42.729, 1.314, 22.449], [-29.555, -0.028, 22.449], [-25.164, 3.103, 22.449], [-38.338, -0.923, 22.449], [-33.946, 2.208, 22.449]]}, "work_of_adhesion_is_capped": "The calculated work to part is larger than the metal's own work of cohesion, so the work of adhesion is the latter. The work to part is the interface's, and a margin of under about 0.1 J/m² doesn't settle which would break first.", "run_times": ["search of a film's placings with PET-MAD (249 atoms): 343 s on 16 vCPUs (AMD EPYC).", "r²SCAN+rVV10 relaxation of a slab, 5 runs (96 to 249 atoms): 89 to 1,235 s each on 16 vCPUs (AMD EPYC)."]}